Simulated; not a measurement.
{"formula": "C10H14N4S2", "space_group": "P2_1/c", "property": "effective masses", "method": {"name": "r²SCAN+rVV10 without spin–orbit coupling or phonons, as the bare bands' conductivity masses, averaged over each edge's carriers at 300 K", "program": "The DFT code and BoltzTraP2 26.3.1", "known_error": "We have no test on crystals of molecules or on bands as narrow as its electrons', whose masses depend strongly on the functional, and whose real carriers often hop as small polarons."}, "notes": ["A carrier's mass is the harmonic mean over directions.", "The distance to the next band is the least at one k-point, among the states within 0.1 eV of the edge.", "Coordinates of k are in the reciprocal axes of the conventional cell.", "The remaining notes are on the crystal's structure and ground state.", "In a crystal of molecules, the gap in r²SCAN+rVV10 was typically 35 to 45% narrower than by G₀W₀ in our tests."], "structure": {"cell": {"a": 4.529, "b": 19.236, "c": 6.895, "beta": 105.05}, "sites": [["C", "4e", 0.0407, 0.1197, 0.3996], ["C", "4e", 0.1727, 0.6238, 0.4341], ["C", "4e", 0.1891, 0.5725, 0.143], ["C", "4e", 0.2546, 0.2067, 0.2011], ["C", "4e", 0.4354, 0.0314, 0.0426], ["H", "4e", 0.1451, 0.2568, 0.2091], ["H", "4e", 0.1975, 0.1337, 0.5407], ["H", "4e", 0.273, 0.5382, 0.0461], ["H", "4e", 0.3111, 0.2017, 0.0575], ["H", "4e", 0.2888, 0.0621, 0.9217], ["H", "4e", 0.3032, 0.0141, 0.1455], ["H", "4e", 0.4615, 0.203, 0.3238], ["N", "4e", 0.05, 0.1506, 0.2205], ["N", "4e", 0.3198, 0.5755, 0.3473], ["S", "4e", 0.247, 0.6438, 0.6794]], "relaxed_in": "r²SCAN+rVV10", "starting_structure": "a measured one from the Crystallography Open Database"}, "values": {"electron_mass_mₑ": 3.1, "electron_masses_by_direction_mₑ": {"at 17° from the normal to the ab plane": 2.1, "at 17° from a": 3.3, "along b": 4.7}, "electron_density_of_states_mass_mₑ": 2.8, "effective_density_of_conduction_states_at_300_K_per_cm3": 1.1e+20, "conduction_bottom_at": "zone-boundary point k = (0.5, 0, 0)", "distance_to_the_next_conduction_band_eV": 0.0, "hole_mass_mₑ": 2.7, "hole_masses_by_direction_mₑ": {"at 5° from [10−1]": 1.3, "at 23° from the normal to the bc plane": 3.3, "along b": 18}, "hole_density_of_states_mass_mₑ": 3.9, "effective_density_of_valence_states_at_300_K_per_cm3": 2e+20, "valence_top_at": "Γ", "distance_to_the_next_valence_band_eV": 0.0}, "ground_state": {"method": "r²SCAN+rVV10", "program": "dft", "energy_above_hull_meV_per_atom": 176, "magnetic_order": "none"}, "notes_on_the_results": {"notes": ["The remaining notes are on the crystal's structure and ground state.", "Its volume ends 6% smaller than in the measured structure from which it began. The calculation leaves out thermal and zero-point expansion."]}, "run_times": {"this_property": ["r²SCAN+rVV10 single point with band energies, 6 runs (60 atoms, 20 k-points): from 11 s (bands at 1 k-point) to 92 s (bands at 320 k-points) on 16 vCPUs, summing to 3.9 min.", "BoltzTraP2, band interpolation and Boltzmann transport (60 atoms, 10 bands, 341 irreducible k-points): 6 s on 4 vCPUs (AMD EPYC).", "Together these used 63 vCPU-minutes."]}}